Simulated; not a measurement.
{"formula": "LiNpCu2P2", "space_group": "P-3m1", "property": "orbital make-up of the electronic states", "method": {"name": "r²SCAN, with Löwdin's projections of the states", "program": "our DFT code", "known_error": "In our tests on 61 crystals, our DFT code and VASP agreed within 0.05 eV on a centre and 1 point on a share nine times in ten, but another choice of orbitals often changes a share by 10 to 60% of itself, and typically moves a centre by 0.1 eV, or by 0.3 for an early metal's d and 0.7 for a metal's p."}, "notes": ["Our DFT code projects the states on free atoms' orbitals, made orthogonal by Löwdin's method, and our own script averages over energy, so counts and shares are approximate.", "A shell's centre is the mean energy of the middle 80% of its filled states, over all its element's atoms, and its marks are the means around their 10% and 90% points. Its count includes its share of the bonds, so a formally empty shell has one too.", "Energies are from the Fermi level, and states are counted down to −12 eV, or −17 for Np 6d and P 3p. A shell may have gaps between its marks, so its centre is a mean and needn't be a level. Weight in a distant band can pull a mark far out, and the centre too.", "In reality the 5f states of Np are much changed by spin–orbit coupling and by correlation, which are left out, so their figures are only a rough guide.", "Densities of states are of both spins, and are converged to about 5%, except beside narrow peaks and in dips. Those at the Fermi level are averaged over about 0.1 eV, so beside a steep edge they take in its tail.", "The rest of the states lies in shells that aren't named, such as most elements' outer s, or in no orbital, as between the atoms. Most metals' empty p shells aren't projected on, so their neighbours' counts and shares take in part of that weight.", "The d shell of Np is wide enough to take in part of the neighbours' states, so its weight in the filled states and at the Fermi level can be too high.", "The remaining notes are on the crystal's structure and ground state.", "A partly filled 5f shell has several states in r²SCAN, and a calculation can end in one that is up to 0.1 eV per atom above the lowest, with another gap and another ranking of the magnetic orders. In our tests, r²SCAN's volumes for metals with moments on uranium, plutonium or americium ran from 6% too small to 15% too large.", "The ground state's moments on neptunium are the spins alone, without the orbital moments that spin–orbit coupling brings. The real moments on neptunium, and their order, may be quite different, and in many such metals they vanish.", "DFT can miss strong correlation in the 5f bands of neptunium, so the real states at the Fermi level may be quite different.", "r²SCAN can give a metal moments that are too large, or that the real one lacks, and can choose the wrong order."], "structure": {"cell": {"a": 3.986, "c": 6.658}, "sites": [["Li", "1a", 0, 0, 0], ["Np", "1b", 0, 0, 0.5], ["Cu", "2d", "1/3", "2/3", 0.1602], ["P", "2d", "1/3", "2/3", 0.7669]], "relaxed_in": "r²SCAN", "starting_structure": "a calculated one, made by putting other elements into a structure from the Materials Project or the Crystallography Open Database and relaxing it with the learned potential PET-OMat"}, "values": {"filled_shells": {"Np 6d": {"electrons_per_atom": 2.5, "centre_eV": null, "lower_mark_eV": null, "upper_mark_eV": -1.2}, "Np 5f": {"electrons_per_atom": 4.2, "centre_eV": -1.11, "lower_mark_eV": -2.3, "upper_mark_eV": -0.7}, "Cu 3d": {"electrons_per_atom": 9.7, "centre_eV": -3.86, "lower_mark_eV": -5.1, "upper_mark_eV": -2.5}, "P 3p": {"electrons_per_atom": 4.1, "centre_eV": -4.14, "lower_mark_eV": -6.3, "upper_mark_eV": -1.6}}, "states_at_the_fermi_level_per_eV_per_atom": 0.098, "mean_states_per_eV_per_atom_in_ranges_from_the_fermi_level": {"−1.5 to 0 eV": 0.56, "−0.3 to 0 eV": 0.087, "0 to 0.3 eV": 0.12, "0 to 1.5 eV": 0.57}, "shares_at_the_fermi_level_percent": {"Np 5f": 32, "Np 6d": 30, "P 3p": 19, "Cu 3d": 8, "the rest": 10}, "states_at_the_fermi_level_per_eV_per_atom_of_its_element": {"Np 6d": 0.18, "Np 5f": 0.19, "Cu 3d": 0.023, "P 3p": 0.057}}, "ground_state": {"method": "r²SCAN", "program": "our DFT code", "energy_above_hull_meV_per_atom": 0, "magnetic_order": "ferromagnetic"}, "notes_on_the_results": {"notes": ["Part of Np 6d lies far down, among the s bands, which pull its lower mark down to −10.6 eV, and can pull its centre too, which comes out at −4.11 eV, so neither is given as a value.", "Within 1.5 eV of the Fermi level the density of states, per eV and atom and averaged over about 0.1 eV, is highest (1.55) at −1.10 eV. It stays above half of that from −1.28 to −0.83 eV. Within 1.5 eV of the Fermi level it is lowest (0.086) at −0.20 eV."]}, "run_times": {"this_property": ["Our DFT code, r²SCAN single point with density of states (6 atoms, 600 k-points, 3,610-point k-mesh for the density of states, spin-polarised): 21 s on 16 vCPUs (Intel Xeon)."]}}